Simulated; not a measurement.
{"formula": "NbCo5", "space_group": "F-43m", "property": "plasma frequency and Fermi velocity", "method": {"name": "r²SCAN", "program": "The DFT code and BoltzTraP2 26.3.1", "known_error": "In our tests on 28 metals, its plasma frequencies missed the measured ones by 13% in the median and were mostly too high, most of all in the magnets Fe and FeSn, at 1.7 and 2.6 times the measured."}, "notes": ["BoltzTraP2 interpolated the bands from 256 irreducible k-points. The sums over the Fermi surface are at 300 K, without spin–orbit coupling. The plasma frequency is Drude's, unscreened. All electrons are taken to have one mean free path λ, which isn't calculated. Correlations that make electrons heavier are left out.", "These are the figures of the magnetic order that is given, and can change much with that order.", "The remaining notes are on the crystal's structure and ground state.", "r²SCAN puts the magnetic metals Cr, Fe and Co too low in energy beside many of their compounds, so one that has been made can seem unstable, most of all where that element is among its competing phases.", "r²SCAN can give a metal moments that are too large, or that the real one lacks, and can choose the wrong order."], "structure": {"cell": {"a": 6.603}, "sites": [["Nb", "4a", 0, 0, 0], ["Co", "4c", 0.25, 0.25, 0.25], ["Co", "16e", 0.6242, 0.6242, 0.6242]], "relaxed_in": "r²SCAN", "starting_structure": "a calculated one from the Alexandria database"}, "values": {"plasma_frequency_eV": 3.08, "rms_fermi_velocity_1e5_m_per_s": 2.2, "resistivity_times_mean_free_path_1e-16_ohm_m2": 14.7, "spin_polarisation_of_current_percent": 55}, "ground_state": {"method": "r²SCAN", "program": "dft", "energy_above_hull_meV_per_atom": 47, "magnetic_order": "ferrimagnetic"}, "notes_on_the_results": {"notes": ["The mean plasma frequency is 2.71 eV for the majority spin and 1.47 eV for the minority spin, which add in squares. In these sums the two spins have 0.22 and 0.68 states per eV and atom, with root-mean-square velocities of 3.94 and 1.20 × 10⁵ m/s. With one relaxation time, the current's spin polarisation is 55%, in favour of the majority spin."]}, "run_times": {"this_property": ["r²SCAN single point with band energies, 2 runs (6 atoms, 11×11×11 k-mesh, spin-polarised): 14 s (bands at 45 k-points) and 19 s (bands at 104 k-points) on 4 vCPUs (AMD EPYC).", "r²SCAN single point with band energies, 3 runs (6 atoms, 11×11×11 k-mesh, spin-polarised): from 10 s (bands at 320 k-points) to 14 s (bands at 256 k-points) on 16 vCPUs (AMD EPYC), summing to 36 s.", "BoltzTraP2, band interpolation and Boltzmann transport, 3 runs (6 atoms, 12 bands): from 12 s (45 irreducible k-points) to 13 s (256 irreducible k-points) on 4 vCPUs (AMD EPYC), summing to 37 s.", "Together these used 14 vCPU-minutes."]}}